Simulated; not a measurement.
{"formula": "TbBi2O4Cl", "space_group": "P4/mmm", "property": "orbital make-up of the electronic states", "method": {"name": "r²SCAN, with Löwdin's projections of the states", "program": "our DFT code", "known_error": "In our tests on 61 crystals, our DFT code and VASP agreed within 0.05 eV on a centre and 1 point on a share nine times in ten, but another choice of orbitals often changes a share by 10 to 60% of itself, and typically moves a centre by 0.1 eV, or by 0.3 for an early metal's d and 0.7 for a metal's p."}, "notes": ["Our DFT code projects the states on free atoms' orbitals, made orthogonal by Löwdin's method, and our own script averages over energy, so counts and shares are approximate.", "A shell's centre is the mean energy of the middle 80% of its filled states, over all its element's atoms, and its marks are the means around their 10% and 90% points. Its count includes its share of the bonds, so a formally empty shell has one too.", "What a shell has below the lowest energy that is counted, as in the 2s bands of N, O and F, is left out, so its count can be short.", "Energies are from the valence-band top, and states are counted down to −12 eV, or −17 for Bi 6s. A shell may have gaps between its marks, so its centre is a mean and needn't be a level. Weight in a distant band can pull a mark far out, and the centre too.", "The shares of the highest filled and the lowest empty state are means over any states that are degenerate with them. Those within 0.3 eV can differ, since a flatter band nearby can outweigh that state.", "The rest of the states lies in shells that aren't named, such as most elements' outer s, or in no orbital, as between the atoms. Most metals' empty p shells aren't projected on, so their neighbours' counts and shares take in part of that weight.", "The d shell of Tb is wide enough to take in part of the neighbours' states, so its weight in the filled states can be too high.", "These states are calculated without spin–orbit coupling, which would split Bi 6p.", "The remaining notes are on the crystal's structure and ground state.", "Tb is calculated as trivalent, with its 4f electrons held in the core, so their moment and levels are left out. Its PAW file is pslibrary's, regenerated with an added f projector that was set by agreement with VASP.", "Tb's filled 4f level can really lie above the anions' bands, and narrow the gap greatly.", "The gap in r²SCAN is typically 20 to 30% too narrow, by our tests.", "With spin–orbit coupling a gap in r²SCAN is usually too narrow, so it needn't be nearer the real one than the gap without.", "The ground state's values with spin–orbit coupling are our DFT code's without it, plus the changes that VASP finds in r²SCAN, since our DFT code can't add it with our PAW files that hold 4f electrons in the core."], "caution": "The crystal's structure or ground state is in some doubt; see the notes after the results.", "values": {"filled_shells": {"Tb 5d": {"electrons_per_atom": 1.1, "centre_eV": -2.87, "lower_mark_eV": -4.7, "upper_mark_eV": -1.1}, "Bi 6s": {"electrons_per_atom": 1.7, "centre_eV": -8.14, "lower_mark_eV": -9.9, "upper_mark_eV": -1.2}, "Bi 6p": {"electrons_per_atom": 1.4, "centre_eV": -3.34, "lower_mark_eV": -4.5, "upper_mark_eV": -1.1}, "O 2p": {"electrons_per_atom": 5.0, "centre_eV": -2.23, "lower_mark_eV": -4.7, "upper_mark_eV": -0.7}, "Cl 3p": {"electrons_per_atom": 5.6, "centre_eV": -1.94, "lower_mark_eV": -3.6, "upper_mark_eV": -1.1}}, "shares_within_0.3_eV_of_the_valence_band_top_percent": {"O 2p": 65, "Cl 3p": 13, "Bi 6s": 12, "Bi 6p": 8, "Tb 5d": 1, "the rest": 2}, "shares_within_0.3_eV_of_the_conduction_band_bottom_percent": {"Bi 6p": 73, "Bi 6s": 4, "O 2p": 3, "Tb 5d": 3, "Cl 3p": 1, "the rest": 16}, "shares_of_the_highest_filled_state_percent": {"O 2p": 49, "Cl 3p": 26, "Bi 6s": 13, "Bi 6p": 10, "Tb 5d": 1, "the rest": 1}, "shares_of_the_lowest_empty_state_percent": {"Bi 6p": 76, "Bi 6s": 4, "Tb 5d": 3, "the rest": 17}}, "structure": {"cell": {"a": 3.868, "c": 8.989}, "sites": [["Tb", "1a", 0, 0, 0], ["Bi", "2h", 0.5, 0.5, 0.2776], ["O", "4i", 0, 0.5, 0.1547], ["Cl", "1b", 0, 0, 0.5]], "relaxed_in": "r²SCAN", "starting_structure": "a measured one from the Crystallography Open Database"}, "ground_state": {"method": "r²SCAN", "program": "our DFT code", "energy_above_hull_meV_per_atom": 0, "magnetic_order_without_4f_moments": "none"}, "notes_on_the_results": {"notes": ["The remaining notes are on the crystal's structure and ground state.", "The ground state's band edges weren't searched for again with spin–orbit coupling, so its gap with that may be too wide."]}, "run_times": {"this_property": ["Our DFT code, r²SCAN single point with density of states (8 atoms, 147 k-points, 1,372-point k-mesh for the density of states): 7 s on 16 vCPUs (AMD EPYC)."]}}